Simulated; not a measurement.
{"formula": "Fe3(HPO4)4·4H2O", "space_group": "P2_1/c", "property": "band gap and magnetic moments under pressure", "method": {"name": "r²SCAN+U (U = 2.5 eV on Fe), from cells of slightly less and more volume with the shape and atoms relaxed, at 0 K", "program": "dft", "known_error": "In our tests of r²SCAN on nine mostly stiff crystals without moments, the gap's dE/d ln V was on average 1.0 eV from the measured one and its dE/dP 7 meV per GPa, though a soft crystal's error per GPa can be many times that, and those tests say nothing of a magnet's slopes."}, "notes": ["The remaining notes are on the crystal's structure and ground state.", "In our tests on oxides, the gap in r²SCAN with a U missed measured ones by 0.5 eV on average, and was about as often too wide as too narrow.", "r²SCAN+U can choose the wrong magnetic order, or give one to a crystal that really has none."], "caution": "Some of these results are doubtful; see the notes after them.", "values": {"gap_slope_with_pressure_meV_per_GPa": -15.2, "gap_slope_with_log_volume_eV": 0.83, "least_direct_gap_slope_with_log_volume_eV": 0.83, "log_moment_slope_with_log_volume": 0.0, "hydrostatic_bulk_modulus_GPa": 54.3}, "structure": {"cell": {"a": 5.122, "b": 16.538, "c": 9.945, "beta": 119.31}, "sites": [["Fe", "2a", 0, 0, 0], ["Fe", "4e", 0.1078, 0.1989, 0.3811], ["H", "4e", -0.0131, 0.6162, 0.6711], ["H", "4e", 0.1302, 0.0483, 0.7603], ["H", "4e", 0.3128, 0.4656, 1.0285], ["H", "4e", 0.3196, 0.2043, 0.6915], ["H", "4e", 0.4205, 0.5835, 0.4383], ["H", "4e", 0.4255, 0.7082, 0.8505], ["P", "4e", 0.265, 0.6922, 0.5044], ["P", "4e", 0.4658, 0.5745, 0.184], ["O", "4e", 0.0086, 0.0584, 0.8084], ["O", "4e", 0.0674, 0.7002, 0.5778], ["O", "4e", 0.1278, 0.73, 0.3438], ["O", "4e", 0.2123, 0.6356, 0.1235], ["O", "4e", 0.293, 0.597, 0.4881], ["O", "4e", 0.3086, 0.0957, 0.3695], ["O", "4e", 0.3282, 0.4882, 0.1232], ["O", "4e", 0.3748, 0.1857, 0.6155], ["O", "4e", 0.3849, 0.0661, 0.1401], ["O", "4e", 0.4219, 0.2256, 0.8908]], "relaxed_in": "r²SCAN+U (U = 2.5 eV on Fe)", "starting_structure": "a calculated one from the Materials Project"}, "ground_state": {"method": "r²SCAN+U", "program": "dft", "energy_above_hull_meV_per_atom": 5, "band_gap_eV": 1.32, "magnetic_order": "antiferromagnetic"}, "notes_on_the_results": {"notes": ["With 2% less and more volume (steps of 0.02 in ln V), and the shape and atoms relaxed, in the same magnetic order, the pressure changes by +1.18 and −0.99 GPa, which is a bulk modulus of 54.3 GPa. Each 1% of volume changes a by 0.21%, b by 0.39% and c by 0.38%, and the angles too.", "The r²SCAN+U gap changes by −15 meV when squeezed and by +19 meV when stretched, so dE/d ln V is 0.83 eV and dE/dP is −15.2 meV per GPa.", "The gap stays direct, so the least direct gap has nearly the same slope.", "The integral of the spin density's size, which is 0.36 μB per atom, changes by −0.01% when squeezed and by +0.01% when stretched, so d ln m/d ln V is 0.00.", "A slope of under 1 eV in the volume is within the method's error, so even its sign is unsure."]}, "run_times": {"this_property": ["r²SCAN+U relaxation in a fixed cell, 7 runs (156 atoms, 32 k-points, spin-polarised): from 5.2 min (6 steps) to 26 min (7 steps) on 16 vCPUs, summing to 1.7 h.", "r²SCAN+U single point with band energies, 3 runs (156 atoms, 32 k-points, bands at 34 k-points, spin-polarised): 5.4 to 6.4 min each on 16 vCPUs (Intel Xeon), summing to 18 min.", "Together these used 32 vCPU-hours."]}}